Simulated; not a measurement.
{"formula": "TlNpO4", "space_group": "C2/c", "property": "orbital make-up of the electronic states", "method": {"name": "r²SCAN, with Löwdin's projections of the states", "program": "our DFT code", "known_error": "In our tests on 61 crystals, our DFT code and VASP agreed within 0.05 eV on a centre and 1 point on a share nine times in ten, but another choice of orbitals often changes a share by 10 to 60% of itself, and typically moves a centre by 0.1 eV, or by 0.3 for an early metal's d and 0.7 for a metal's p."}, "notes": ["Our DFT code projects the states on free atoms' orbitals, made orthogonal by Löwdin's method, and our own script averages over energy, so counts and shares are approximate.", "A shell's centre is the mean energy of the middle 80% of its filled states, over all its element's atoms, and its marks are the means around their 10% and 90% points. Its count includes its share of the bonds, so a formally empty shell has one too.", "What a shell has below the lowest energy that is counted, as in the 2s bands of N, O and F, is left out, so its count can be short.", "Energies are from the valence-band top, and states are counted down to −12 eV, or −17 for Tl 6s. A shell may have gaps between its marks, so its centre is a mean and needn't be a level. Weight in a distant band can pull a mark far out, and the centre too.", "In reality the 5f states of Np are much changed by spin–orbit coupling and by correlation, which are left out, so their figures are only a rough guide.", "The shares of the highest filled and the lowest empty state are means over any states that are degenerate with them. Those within 0.3 eV can differ, since a flatter band nearby can outweigh that state.", "The rest of the states lies in shells that aren't named, such as most elements' outer s, or in no orbital, as between the atoms. Most metals' empty p shells aren't projected on, so their neighbours' counts and shares take in part of that weight.", "The d shell of Np is wide enough to take in part of the neighbours' states, so its weight in the filled states can be too high.", "These states are calculated without spin–orbit coupling, which would split Tl 6p.", "The remaining notes are on the crystal's structure and ground state.", "Where empty 5f levels set the gap, that in r²SCAN can be far narrower than a hybrid functional's, and we haven't tested it against measurement.", "With spin–orbit coupling a gap in r²SCAN is usually too narrow, so it needn't be nearer the real one than the gap without."], "structure": {"cell": {"a": 13.002, "b": 5.433, "c": 6.027, "beta": 106.32}, "sites": [["Tl", "4e", 0, 0.2175, 0.25], ["Np", "4c", 0.25, 0.25, 0], ["O", "8f", 0.115, 0.3839, 0.9314], ["O", "8f", 0.2013, -0.0152, 0.1647]], "relaxed_in": "r²SCAN", "starting_structure": "a calculated one from the Alexandria database"}, "values": {"filled_shells": {"Tl 6s": {"electrons_per_atom": 1.8, "centre_eV": -2.33, "lower_mark_eV": -4.8, "upper_mark_eV": -0.4}, "Tl 6p": {"electrons_per_atom": 0.5, "centre_eV": -2.78, "lower_mark_eV": -4.5, "upper_mark_eV": -0.6}, "Np 6d": {"electrons_per_atom": 1.7, "centre_eV": -3.4, "lower_mark_eV": -4.6, "upper_mark_eV": -1.9}, "Np 5f": {"electrons_per_atom": 3.6, "centre_eV": -1.9, "lower_mark_eV": -3.4, "upper_mark_eV": -0.3}, "O 2p": {"electrons_per_atom": 4.4, "centre_eV": -2.28, "lower_mark_eV": -4.1, "upper_mark_eV": -0.4}}, "shares_within_0.3_eV_of_the_valence_band_top_percent": {"O 2p": 62, "Np 5f": 21, "Tl 6s": 8, "Tl 6p": 1, "the rest": 7}, "shares_within_0.3_eV_of_the_conduction_band_bottom_percent": {"Np 5f": 99}, "shares_of_the_highest_filled_state_percent": {"O 2p": 56, "Tl 6s": 22, "Np 5f": 14, "the rest": 7}, "shares_of_the_lowest_empty_state_percent": {"Np 5f": 99}}, "ground_state": {"method": "r²SCAN", "program": "our DFT code", "energy_above_hull_meV_per_atom": 40, "magnetic_order": "none"}, "run_times": {"this_property": ["Our DFT code, r²SCAN single point with density of states (12 atoms, 5×5×5 k-mesh, 1,210-point k-mesh for the density of states): 42 s on 16 vCPUs (Intel Xeon)."]}}